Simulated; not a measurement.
{"formula": "Ba3ScTe5", "space_group": "P6_3/mcm", "property": "Seebeck coefficient against doping and temperature", "of": {"carriers": "electrons"}, "method": {"name": "Boltzmann equation at a constant relaxation time, on HSE06's bands with spin–orbit coupling, as our own script fitted them to its levels and r²SCAN's", "program": "The DFT code and BoltzTraP2 26.3.1", "known_error": "In our tests on five undoped semimetals at 300 K, it had the wrong sign in two, and missed the measured coefficients by 8 to 79 μV/K, while it gave another, Fe₂VAl, a false gap of about 1 eV. In later tests with the DFT code on ScAs and WSi₂, whose bands overlap by over 1 eV, it had the right signs, and missed their small coefficients by up to 7 μV/K. Our only test on a doped crystal whose bands overlap by over 0.1 eV in r²SCAN was Cu₃SbSe₄, which is really a semiconductor, and there it missed measured coefficients by up to 370 μV/K. Our checks add no k-points between the lines that a note describes, so a value can occasionally be off by several times what they show, above all where many bands cross near an edge, as in a supercell."}, "notes": ["Each mass is that of one parabolic band with as many electrons and the same conductivity or Seebeck coefficient. Those are of the electrons alone, and count the undoped crystal's own among them. The Seebeck mass is null where no such band was found.", "While one sign of carrier conducts, the coefficient depends on how the relaxation time changes with energy, and not on its length. The second set of values has scattering in proportion to the density of states, which in doped crystals missed measurements by more, nearly always falling short, and sometimes had the wrong sign. Among undoped semimetals it had the measured sign in CoSi, NbP, NbAs, TaAs and ScAs, but on r²SCAN's bands not in Fe₂VAl.", "Doping only moves the Fermi level in the static crystal's bands, which is crude at 10²¹ per cm³. Phonon drag and polarons are left out, and whether the crystal can be so doped or so heated isn't calculated."], "caution": "Some of these results are doubtful; see the notes after them.", "values": {"net_doping_per_cm3": [1e+18, 1e+19, 1e+20, 1e+21], "seebeck_coefficient_microvolt_per_K": {"300 K": [1, 1, 1, 5], "600 K": [1, 2, 2, 8], "900 K": [3, 3, 4, 9]}, "seebeck_coefficient_with_scattering_by_density_of_states_microvolt_per_K": {"300 K": [11, 13, 37, 10], "600 K": [28, 29, 44, 65], "900 K": [36, 37, 47, 88]}, "seebeck_coefficient_by_axis_microvolt_per_K": {"a": {"300 K": [null, null, null, null], "600 K": [null, null, null, null], "900 K": [null, null, null, null]}, "c": {"300 K": [1, 1, 1, 5], "600 K": [2, 2, 2, 8], "900 K": [3, 3, 4, 9]}}, "conductivity_over_relaxation_time_1e18_per_ohm_m_s": {"300 K": [150, 150, 150, 140], "600 K": [150, 150, 150, 140], "900 K": [150, 150, 150, 140]}, "conductivity_over_relaxation_time_by_axis_1e18_per_ohm_m_s": {"a": {"300 K": [null, null, null, null], "600 K": [null, null, null, null], "900 K": [null, null, null, null]}, "c": {"300 K": [450, 450, 450, 410], "600 K": [450, 450, 440, 410], "900 K": [450, 450, 440, 420]}}, "undoped_seebeck_coefficient_microvolt_per_K": {"300 K": 1, "600 K": 1, "900 K": 3}, "undoped_seebeck_coefficient_with_scattering_by_density_of_states_microvolt_per_K": {"300 K": 11, "600 K": 28, "900 K": 36}, "undoped_seebeck_coefficient_by_axis_microvolt_per_K": {"a": {"300 K": null, "600 K": null, "900 K": null}, "c": {"300 K": 1, "600 K": 2, "900 K": 3}}, "undoped_conductivity_over_relaxation_time_1e18_per_ohm_m_s": {"300 K": 150, "600 K": 150, "900 K": 150}, "undoped_conductivity_over_relaxation_time_by_axis_1e18_per_ohm_m_s": {"a": {"300 K": null, "600 K": null, "900 K": null}, "c": {"300 K": 450, "600 K": 450, "900 K": 450}}, "undoped_carriers_of_each_sign_per_cm3": {"300 K": 1.6e+21, "600 K": 1.6e+21, "900 K": 1.6e+21}, "fermi_level_above_the_conduction_band_bottom_eV": {"300 K": [1.64, 1.65, 1.69, 1.87], "600 K": [1.63, 1.63, 1.67, 1.86], "900 K": [1.61, 1.61, 1.64, 1.85]}, "conductivity_mass_in_electron_masses": {"300 K": [0.59, 0.6, 0.62, 0.92], "600 K": [0.6, 0.6, 0.62, 0.81], "900 K": [0.61, 0.61, 0.62, 0.75]}, "seebeck_mass_in_electron_masses": {"300 K": [null, null, null, null], "600 K": [null, null, null, 0.28], "900 K": [null, null, null, 0.35]}, "overlap_of_these_bands_eV": 2.02}, "structure": {"cell": {"a": 10.137, "c": 6.92}, "sites": [["Ba", "6g", 0.388, 0, 0.25], ["Sc", "2b", 0, 0, 0], ["Te", "4d", "1/3", "2/3", 0], ["Te", "6g", 0.7637, 0, 0.25]], "relaxed_in": "r²SCAN+rVV10", "starting_structure": "a calculated one from the Open Quantum Materials Database"}, "ground_state": {"method": "r²SCAN+rVV10", "program": "dft", "energy_above_hull_meV_per_atom": 0, "magnetic_order": "none"}, "notes_on_the_results": {"notes": ["The bands are r²SCAN's, corrected by a fit to HSE06's own levels at 46 k-points. Near the edges the fit misses a point that is left out of it by about 17 meV, on average.", "The bands have an overlap of 2.02 eV, against an overlap of 1.66 eV in r²SCAN with spin–orbit coupling. A narrow gap or an overlap can change much with the method, and these results with it.", "Within 0.3 eV of their bottom, the conduction bands have minima at H (2 valleys). Valleys with a barrier of under 15 meV between them count as one. Where two bands cross, the interpolation can make the crossing look like a valley.", "The sums count the calculated bands' states within 1.2 eV of the band edges, with BoltzTraP2's limit on the Fermi function's argument (fd._FD_XMAX) set to 60. For the second set, our script finds the mean squared velocity at each energy in bins of 0.005 meV, on up to eight randomly shifted k-meshes.", "BoltzTraP2 interpolated the bands from 904 k-points that symmetry leaves distinct, and misses further points in and around the overlap by about 8 meV. The crystal's lattice planes lie up to 8.8 Å apart, so each k-point near a band edge was put on a line of 16 across the zone, at right angles to those planes. As a check, the sums were repeated with lines of half as many, and on a coarser mesh of the interpolated bands, each time with other random shifts. That changes the given tables of Seebeck coefficients and conductivities by 3% or less, with a coefficient's size taken as at least 86 μV/K and at most 500. The values along an axis are null wherever it conducts under 2% as well as the best, since the fit's errors of a few meV can exceed the bands' own dispersion along it.", "If the real crystal has a gap, even HSE06 may leave it too narrow or closed, since the structure was relaxed without one, which can move the bonds that set it.", "The undoped crystal's own electrons and holes change the coefficient by 10 μV/K or more up to 10²⁰ per cm³ at 300 K, up to 10²¹ at 600 K and up to 10²¹ at 900 K, and the second set's often at heavier doping and lower temperature too. Those values, of which some even have their sign reversed, hang on the overlap, and on giving electrons and holes the same relaxation time.", "The undoped values hang on the overlap, and the coefficient above all on the assumption that electrons and holes have the same relaxation time.", "The values without an axis are for grains of all orientations side by side. It can conduct under 5% as well in the plane of a and b as it does at best, so the coefficient there is of little use, and a few carriers of the other sign can set it.", "No doping that was calculated gives the coefficient the carriers' own sign, so they have no power factor."]}, "run_times": {"this_property": ["r²SCAN single point (18 atoms, 36 k-points): 24 s on 4 vCPUs (AMD EPYC).", "r²SCAN single point (18 atoms, 175 k-points): 11 s on 16 vCPUs (AMD EPYC).", "r²SCAN single point with band energies (18 atoms, 96 k-points, bands at 68 k-points): 21 s on 16 vCPUs (AMD EPYC).", "r²SCAN+SOC single point with band energies, 14 runs (18 atoms, 96 k-points): from 31 s (bands at 4 k-points) to 1.9 min (bands at 63 k-points) on 16 vCPUs (AMD EPYC), summing to 21 min.", "Gaussian-process model of a hybrid's correction to the bands, 4 runs: 1 to 2 s each on 4 vCPUs (AMD EPYC), summing to 5 s.", "HSE06+SOC single point with band energies, 7 runs (18 atoms, 12 k-points, bands at 6 k-points, light settings): 3.1 to 3.8 min each on 32 vCPUs (AMD EPYC), summing to 24 min.", "r²SCAN+SOC single point with band energies, 6 runs (18 atoms, 96 k-points): from 3.1 min to 9.3 min (both of those: bands at 58 k-points) on 16 vCPUs (Intel Xeon), summing to 35 min.", "BoltzTraP2, band interpolation and Boltzmann transport, 3 runs (18 atoms, 28 bands): from 44 s (840 irreducible k-points) to 79 s (904 irreducible k-points) on 4 vCPUs (Intel Xeon), summing to 2.9 min.", "BoltzTraP2, band interpolation and search for valleys (18 atoms, 28 bands, 559 irreducible k-points): 9 s on 4 vCPUs (Intel Xeon).", "Together these used 28 vCPU-hours."]}}